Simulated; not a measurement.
{"material": "amorphous Mg₀.₈Ta₀.₂O₁.₃ on Si", "family": "amorphous insulators on silicon, germanium and other cubic channels", "design": {"channel": "Si", "host": "Mg", "guest": "Ta", "share": 0.2, "nitrogen": 0}, "what": "band alignment of amorphous Mg₀.₈Ta₀.₂O₁.₃ and Si(001), as the mean of 10 stacks", "method": "A stack is periodic, with two abrupt interfaces on Si(001), and has no native oxide, interlayer, hydrogen or fixed charge. The insulator has just enough extra anions to take the electrons of the faces' cut bonds. The insulator was melted and quenched between the faces by the learned potential PET-MAD, with every mass set to 25 u, under restraints that keep the channel whole, its back bonds free of anions, the anions apart and the film unpolarised. Then r²SCAN relaxed it for up to about eight steps at one k-point, with the channel's inner planes held, and lined up the two sides by the potentials at their atoms. The insulator's edges are medians over 6 cells of the glass alone, which PET-MAD quenched and r²SCAN relaxed. They are from PBE0 with 1/ε∞ of exact exchange, in one snapshot of PET-MAD's zero-point and 300 K vibrations. The channel's edges are HSE06's at r²SCAN's lattice, with the valence edge raised as spin–orbit coupling raises r²SCAN's. The code is our DFT code, but for the channel's lattice and spin–orbit shift and the glass's ε∞, which are VASP's. The optical permittivity is from r²SCAN in VASP.", "check_against_measurements": {"summary": "This method failed its check, against internal photoemission from one group on 12 channels and photoemission from seven groups on silicon. Between channels, a change in the insulator's conduction edge over the channel's valence edge was 0.68 eV off (root mean square), where 0.5 was allowed and predicting no change gives 0.70. A change of insulator was 0.69 eV off for electrons, against 0.64, and 0.87 for holes, against 0.92. Without silica, both were about twice as far off as predicting no change. Against internal photoemission, the conduction edges of insulators other than silica lay 0.5 eV too low on silicon, on average, and 0.5 eV too high on germanium. Barriers for holes were 0.7 eV too high on average, and Al₂O₃'s and HfO₂'s on silicon 0.9 to 2.3 eV too high. Nine of the alloy channels weren't compared, SiGe among them. The channel's gap, which the barrier for electrons subtracts, is unchecked, as are the density, the permittivity and the bonds.", "properties": {}}, "caveats": ["The potential feels no long-range field, and it sets where the ions near the interface end up, and so the interface's dipole. Melting eight pairs again in r²SCAN moved their mean barriers by up to 0.7 eV, and the standard errors leave that out.", "A stack has a gap if r²SCAN gives it over 0.3 eV at its one k-point. The others are averaged in, and the mean is unsound if they are the majority.", "By our own rule, a cell is partly crystallised if its cations' strongest Bragg peak is over half a perfect crystal's. Glassy ones have 0.15 to 0.4 of it, and some lie between.", "The hybrid's gaps of these glasses can miss those of real films by about 2 eV either way. Silica's is 9.9 eV against a measured 8.9 (Afanas'ev and Stesmans, 2000)."], "against_photoemission": "This very pair wasn't compared. In the check's MgO on Si, the insulator's conduction edge over the channel's valence edge is 0.80 eV below one group's measured value, and the barrier for holes is 0.31 eV above what follows from that group's gap of the insulator. This design may miss by another amount.", "percent_of_stacks_with_a_gap": 100.0, "channel_gap_ev": 1.117, "values": {"electron_barrier_ev": 1.52, "hole_barrier_ev": 3.501, "insulator_gap_ev": 6.137, "density_g_cm3": 4.536, "optical_permittivity": 3.135}, "standard_errors_of_sampling": {"electron_barrier_ev": 0.083, "hole_barrier_ev": 0.085, "insulator_gap_ev": 0.037, "density_g_cm3": 0.041, "optical_permittivity": 0.02}, "standard_deviation_between_stacks_ev": 0.228, "with_the_glass_edges_from": {"r2scan": {"electron_barrier_ev": 0.824, "hole_barrier_ev": 2.066}, "hse06": {"electron_barrier_ev": 1.066, "hole_barrier_ev": 2.841}, "dielectric_dependent_pbe0_at_rest": {"electron_barrier_ev": 1.613, "hole_barrier_ev": 3.685}}, "partly_crystallised_but_counted_with_the_rest": {"stacks": "0 of 10", "cells_of_the_glass": "0 of 6"}, "definitions": "The barrier for holes is the channel's valence edge less the insulator's, and that for electrons is the insulator's conduction edge less the channel's. By our own rule, the glass's valence edge passes over one filled level for every 20 anions, which in oxides usually puts it 0.2 to 0.7 eV under the highest, and with nitrogen can put it further. Its conduction edge passes over up to as many empty levels that are spread over fewer than ten atoms.", "run_times": ["r²SCAN and HSE06 on the channel's crystal in our DFT code (8 atoms): 26 s on 16 vCPUs (Intel Xeon).", "melt, quench and vibrations of the glass with PET-MAD, 6 runs (115 atoms): 1,229 to 3,295 s each on 4 vCPUs (AMD EPYC, Intel Xeon).", "r²SCAN relaxation of the glass in our DFT code, 6 runs (115 atoms): 214 to 335 s each on 16 vCPUs (AMD EPYC, Intel Xeon).", "levels of the glass in our DFT code, once with HSE06 and twice with dielectric-dependent PBE0, 6 runs (115 atoms): 270 to 458 s each on 16 vCPUs (AMD EPYC, Intel Xeon).", "melt and quench of the insulator on the channel with PET-MAD, 10 runs (242 atoms): 735 to 1,507 s each on 16 vCPUs (AMD EPYC, Intel Xeon).", "r²SCAN relaxation of the stack in our DFT code, 10 runs (242 atoms): 134 to 417 s each on 16 vCPUs (AMD EPYC, Intel Xeon)."]}